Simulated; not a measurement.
{"formula": "K2NaTlP2", "space_group": "Ibam", "property": "electric field gradients and quadrupole couplings", "method": {"name": "r²SCAN+rVV10", "program": "dft", "known_error": "In our tests on 74 crystals, 83 quadrupole couplings of various elements lay typically 10% from the measured ones, and within 25% four times in five, though small ones can be far off."}, "notes": ["The gradients are for atoms at rest. Vzz is the tensor's principal value of largest size. A coupling is the size of eQVzz/h, for the isotope's tabulated quadrupole moment Q (Stone, IAEA, INDC(NDS)-0833, 2021).", "Spin–orbit coupling is left out, which can move the gradients at and beside Tl. In our tests it moved some heavy elements' by next to nothing, and Bi's in Bi₂Se₃ by over half.", "We haven't compared a gradient at Tl with measurement, so the known error doesn't cover it.", "The remaining notes are on the crystal's structure and ground state.", "Without spin–orbit coupling, a narrow gap in r²SCAN+rVV10 of a compound of Sb, Te, Hg or Tl can be too wide as well as too narrow."], "structure": {"cell": {"a": 6.574, "b": 14.949, "c": 6.725}, "sites": [["K", "8j", 0.2424, 0.1752, 0], ["Na", "4a", 0, 0, 0.25], ["Tl", "4b", 0.5, 0, 0.25], ["P", "8j", 0.2239, 0.3975, 0]], "relaxed_in": "r²SCAN+rVV10", "starting_structure": "a calculated one from the Alexandria database"}, "values": {"sites": {"K": {"Vzz_1e21_V_per_m2": -1.28, "asymmetry": 0.43, "isotope": "39K", "quadrupole_coupling_size_MHz": 1.86, "highest_NQR_line_MHz": 0.959}, "Na": {"Vzz_1e21_V_per_m2": 0.66, "asymmetry": 0.32, "Vzz_axis": "along b", "isotope": "23Na", "quadrupole_coupling_size_MHz": 1.67, "highest_NQR_line_MHz": 0.848}, "Tl": {"Vzz_1e21_V_per_m2": 3.71, "asymmetry": 0.26}, "P": {"Vzz_1e21_V_per_m2": -8.31, "asymmetry": 0.01}}}, "ground_state": {"method": "r²SCAN+rVV10", "program": "dft", "energy_above_hull_meV_per_atom": 29, "magnetic_order": "none"}, "run_times": {"this_property": ["r²SCAN+rVV10 single point with electric field gradients (12 atoms, 120 k-points): 27 s on 4 vCPUs (Intel Xeon)."]}}